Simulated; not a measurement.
{"material": "W(110) on BaWO₄(001) (scheelite structure)", "family": "metal films on oxides and halides", "design": {"metal": "W(110)", "substrate": "BaWO4(001)"}, "interface": "W(110) on BaWO₄(001) (scheelite structure)", "metal_structure": "bcc", "model": "A clean film on a clean face, at 0 K. It is strained to a common cell with at least six of its atoms to a layer, and never to a smaller one or a multiple of that, even where the two lattices match, so it usually meets the face at many different sites. The work of adhesion is the work to part them, or twice the metal's surface energy if that is less. The contact angle follows from it by the Young–Dupré equation.", "method": "r²SCAN+rVV10 with PAW at 450 eV, in the DFT code. The learned potential PET-MAD searched for the face's reconstruction and the film's placing, and DFT relaxed the lowest that it found, with the ceramic's lower half held and the film's outer layers rigid. There is no dipole correction. Each material's crystal and surface energy, and an insulator's band edges, were calculated once beforehand, and aren't among this design's timed runs.", "check_against_measurements": {"summary": "The work of adhesion was compared with published wetting, mostly read at second hand (Harding 1970, Ogino 1973, Li 1992, Gladkikh 2015, and others). Nearly all is of liquid drops, whose works were divided by 0.78, the median ratio of the liquids' measured tensions to the calculated surface energies. On 46 pairs, changes were 0.73 J/m² off, against 0.84 for predicting none, but changes of substrate alone were no better than predicting none, and Fe, Co and Ni on silica came out about 1 J/m² too low. So the least change is supported only for a change of metal. A single contact angle, fitted to all pairs, does better, at 0.60. Pairs that reacted in the laboratory were left out, though some are allowed here, such as Ti on MgO. The angle was not scored, and the height and the barrier are unchecked. Three pairs that were found later, on Y₂O₃ and BaTiO₃, were missed by 0.4 to 0.6 J/m², and leave those figures nearly as they are. Only 16 of the listed crystals were compared, so the rest are unchecked, as are films of Sb, Bi and compounds.", "properties": {"work of adhesion": {"bar": "missed, with an error in a change of 0.73 J/m² where at most 0.45 was allowed, and 73% of signs right where 80% were needed", "least_change_taken_as_resolved": "0.8 J/m²"}}, "failed": {"a work of adhesion's change between two substrates": "an error in a change of 0.68 J/m², against a bar of 0.45 and 0.60 for predicting no change"}}, "warnings": ["There is no Hubbard U, and no spin unless the metal is a magnet, so electrons that pass to the oxide's cations are poorly described."], "work_of_adhesion_J_per_m2": 1.34, "work_to_part_J_per_m2": 1.34, "work_to_part_before_sides_relax_J_per_m2": 2.62, "work_to_part_by_PET_MAD_J_per_m2": 0.8, "given_back_as_sides_relax_J_per_m2": {"film": 0.23, "ceramic": 1.05}, "contact_angle_degrees": 131, "metal_surface_energy_J_per_m2": 3.91, "ceramic_surface_energy_mean_of_both_faces_J_per_m2": 0.58, "first_layer_above_highest_ceramic_atom_angstrom": 1.43, "first_layer_to_nearest_ceramic_atom": {"W–O": {"least_angstrom": 2.09, "mean_angstrom": 2.46, "film_atoms": 9, "film_atoms_near_the_least": 7, "near_means_within_angstrom": 0.35}, "W–Ba": {"least_angstrom": 3.17, "mean_angstrom": 3.82, "film_atoms": 9, "film_atoms_near_the_least": 2, "near_means_within_angstrom": 0.35}, "W–W": {"least_angstrom": 2.85, "mean_angstrom": 3.39, "film_atoms": 9, "film_atoms_near_the_least": 5, "near_means_within_angstrom": 0.35}}, "in_the_top_angstrom_of_a_cell_of_the_bare_face": "2 O and 1 Ba", "area_angstrom2": 63.1, "film_principal_strains": [0.0255, -0.0332], "angle_as_laid_between_film_shortest_in_plane_bond_and_face_shortest_repeat_degrees": 26.6, "k_mesh": [3, 3, 1], "electron_barrier_with_HSE06_edges_eV": 1.66, "ceramic_HSE06_gap_on_its_mesh_eV": 6.33, "barrier_range_over_the_middle_atoms_eV": 0.87, "barrier_definition": "The bulk's HSE06 conduction edge, lined up on the electrostatic potential at the slab's middle atoms, less the slab's r²SCAN+rVV10 Fermi level. The range is the span of those atoms' line-ups. That span is between single sites of a thin, relaxed slab, and isn't the mean's error. In 173 test designs the innermost atoms alone moved the mean by at most about 0.25 eV.", "bulk_HSE06_and_r2SCAN_edges_seconds_on_16_CPUs": 168, "crystals": ["BaWO₄ is indexed in I41/a, with a = 5.615 Å, c = 12.570 Å, as DFT relaxed it. It started from the Materials Project's entry mp-19048, which PET-MAD relaxed first."], "structure_relaxed_by_PET_MAD": {"cell_angstrom": [[5.615, 5.615, 0.0], [-5.615, 5.615, 0.0], [0.0, 0.0, 31.207]], "elements": ["O", "O", "O", "O", "Ba", "Ba", "W", "W", "O", "O", "O", "O", "O", "O", "O", "O", "Ba", "Ba", "W", "W", "O", "O", "O", "O", "O", "O", "O", "O", "Ba", "Ba", "W", "W", "O", "O", "O", "O", "O", "O", "O", "O", "Ba", "Ba", "W", "W", "O", "O", "O", "O", "W", "W", "W", "W", "W", "W", "W", "W", "W", "W", "W", "W", "W", "W", "W", "W", "W", "W", "W", "W", "W", "W", "W", "W", "W", "W", "W", "W", "W", "W", "W", "W", "W", "W", "W", "W"], "positions_angstrom": [[-0.798, 7.224, 5.5], [-0.798, 1.609, 5.5], [0.796, 4.017, 5.501], [0.796, 9.631, 5.501], [-2.804, 5.615, 6.404], [2.811, 5.615, 6.404], [0.002, 2.81, 6.517], [0.002, 8.425, 6.517], [-1.294, 9.251, 7.463], [-1.294, 3.636, 7.463], [1.304, 1.982, 7.453], [1.304, 7.596, 7.453], [-1.289, 6.356, 8.534], [4.326, 6.356, 8.534], [1.295, 4.875, 8.536], [-4.32, 4.875, 8.536], [-2.807, 8.421, 9.549], [2.808, 8.421, 9.549], [-5.613, 5.614, 9.524], [0.001, 5.614, 9.524], [0.719, 1.291, 10.527], [0.719, 6.906, 10.527], [-0.719, 9.938, 10.527], [-0.719, 4.324, 10.527], [2.156, 4.272, 11.879], [-3.595, 4.35, 11.632], [-2.028, 6.938, 11.704], [3.389, 7.034, 11.894], [0.01, 2.764, 12.642], [0.031, 8.448, 12.737], [-2.796, 5.607, 12.596], [2.794, 5.638, 12.836], [-4.045, 6.326, 13.641], [1.449, 6.202, 13.871], [4.19, 5.049, 13.771], [-1.546, 4.803, 13.584], [1.525, 3.149, 15.614], [1.48, 9.038, 15.432], [-1.241, 8.114, 15.164], [-1.7, 1.98, 15.464], [-5.364, 5.798, 15.893], [-0.344, 5.363, 15.819], [3.106, 2.817, 16.366], [-3.065, 2.477, 16.483], [3.7, 4.497, 17.128], [-2.145, 3.871, 17.452], [-2.612, 6.591, 16.812], [1.587, 6.56, 17.075], [0.155, 11.818, 19.159], [-1.122, 9.303, 18.944], [3.17, 12.503, 18.825], [-1.696, 13.671, 19.055], [-2.963, 11.22, 18.753], [1.29, 14.333, 19.104], [1.986, 9.925, 19.003], [-4.855, 13.095, 18.935], [-0.535, 16.214, 19.154], [1.678, 12.123, 21.243], [0.409, 9.612, 21.24], [-0.822, 7.167, 21.211], [-0.196, 14.005, 21.273], [-1.46, 11.488, 21.218], [-2.696, 9.024, 21.19], [-2.078, 15.892, 21.235], [-3.325, 13.364, 21.2], [-4.56, 10.917, 21.196], [0.109, 11.823, 23.471], [-1.138, 9.327, 23.471], [3.229, 12.447, 23.471], [-1.762, 13.694, 23.471], [-3.01, 11.199, 23.471], [1.357, 14.318, 23.471], [1.981, 9.951, 23.471], [-4.882, 13.07, 23.471], [-0.514, 16.19, 23.471], [1.669, 12.135, 25.707], [0.421, 9.639, 25.707], [-0.826, 7.144, 25.707], [-0.202, 14.006, 25.707], [-1.45, 11.511, 25.707], [-2.698, 9.015, 25.707], [-2.074, 15.878, 25.707], [-3.322, 13.382, 25.707], [-4.57, 10.887, 25.707]]}, "structure_relaxed_by_DFT": {"cell_angstrom": [[5.615, 5.615, 0.0], [-5.615, 5.615, 0.0], [0.0, 0.0, 31.207]], "elements": ["O", "O", "O", "O", "Ba", "Ba", "W", "W", "O", "O", "O", "O", "O", "O", "O", "O", "Ba", "Ba", "W", "W", "O", "O", "O", "O", "O", "O", "O", "O", "Ba", "Ba", "W", "W", "O", "O", "O", "O", "O", "O", "O", "O", "Ba", "Ba", "W", "W", "O", "O", "O", "O", "W", "W", "W", "W", "W", "W", "W", "W", "W", "W", "W", "W", "W", "W", "W", "W", "W", "W", "W", "W", "W", "W", "W", "W", "W", "W", "W", "W", "W", "W", "W", "W", "W", "W", "W", "W"], "positions_angstrom": [[-0.798, 7.224, 5.5], [-0.798, 1.609, 5.5], [0.796, 4.017, 5.501], [0.796, 9.631, 5.501], [-2.804, 5.615, 6.404], [2.811, 5.615, 6.404], [0.002, 2.81, 6.517], [0.002, 8.425, 6.517], [-1.294, 9.251, 7.463], [-1.294, 3.636, 7.463], [1.304, 1.982, 7.453], [1.304, 7.596, 7.453], [-1.289, 6.356, 8.534], [4.326, 6.356, 8.534], [1.295, 4.875, 8.536], [-4.32, 4.875, 8.536], [-2.807, 8.421, 9.549], [2.808, 8.421, 9.549], [-5.613, 5.614, 9.524], [0.001, 5.614, 9.524], [0.719, 1.291, 10.527], [0.719, 6.906, 10.527], [-0.719, 9.938, 10.527], [-0.719, 4.324, 10.527], [2.135, 4.273, 11.786], [-3.583, 4.369, 11.536], [-2.007, 6.952, 11.632], [3.453, 6.999, 11.759], [0.016, 2.755, 12.738], [0.081, 8.481, 12.763], [-2.784, 5.618, 12.52], [2.808, 5.638, 12.726], [-4.041, 6.309, 13.564], [1.483, 6.248, 13.748], [4.171, 5.045, 13.696], [-1.537, 4.818, 13.502], [1.51, 3.135, 15.362], [1.546, 9.16, 15.25], [-1.192, 8.036, 15.011], [-1.62, 2.124, 15.286], [-5.421, 5.824, 15.804], [-0.271, 5.394, 15.694], [3.08, 2.745, 16.149], [-3.015, 2.584, 16.328], [3.592, 4.445, 16.924], [-1.976, 3.926, 17.352], [-2.688, 6.531, 16.562], [1.648, 6.646, 16.859], [0.112, 11.774, 18.958], [-1.181, 9.265, 18.726], [3.102, 12.487, 18.618], [-1.731, 13.616, 18.87], [-3.015, 11.189, 18.572], [1.238, 14.3, 18.879], [1.95, 9.882, 18.789], [-4.903, 13.047, 18.73], [-0.635, 16.168, 18.898], [1.639, 12.1, 21.025], [0.378, 9.584, 21.025], [-0.874, 7.122, 20.988], [-0.237, 13.985, 21.054], [-1.495, 11.459, 21.007], [-2.738, 8.994, 20.956], [-2.114, 15.864, 21.024], [-3.366, 13.338, 20.974], [-4.598, 10.889, 20.984], [0.072, 11.791, 23.253], [-1.176, 9.296, 23.253], [3.191, 12.415, 23.253], [-1.8, 13.663, 23.253], [-3.048, 11.167, 23.253], [1.319, 14.287, 23.253], [1.943, 9.92, 23.253], [-4.919, 13.039, 23.253], [-0.552, 16.158, 23.253], [1.631, 12.103, 25.489], [0.384, 9.608, 25.489], [-0.864, 7.112, 25.489], [-0.24, 13.975, 25.489], [-1.488, 11.479, 25.489], [-2.736, 8.984, 25.489], [-2.112, 15.846, 25.489], [-3.36, 13.351, 25.489], [-4.607, 10.855, 25.489]]}, "notes_on_the_results": {"warnings": ["The ceramic's top, from which the height is taken, is at its highest O, and 0.64 Å above the bare face's. Of the atoms in its outer 1 Å, 3 of 4 O have risen by 0.14 to 0.64 Å, 2 of 2 W have risen by 0.46 to 0.64 Å, 1 of 4 O has sunk by 0.15 Å and 1 of 2 Ba has sunk by 0.13 Å. The rest have kept their heights within 0.1 Å.", "The ceramic itself would cleave for less than the work of adhesion, at 1.16 J/m²."]}, "run_times": ["search of a film's placings with PET-MAD (84 atoms): 101 s on 16 vCPUs (AMD EPYC).", "r²SCAN+rVV10 relaxation of a slab, 5 runs (36 to 84 atoms): 18 to 319 s each on 16 vCPUs (AMD EPYC, Intel Xeon).", "r²SCAN+rVV10 levels of a slab (84 atoms): 33 s on 16 vCPUs (AMD EPYC)."]}